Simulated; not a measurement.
{"material": "amorphous SiO₂/largely crystalline HfO₂ with an oxide layer of 50% Sm and 50% Sr", "family": "dipole layers between amorphous silica and largely crystalline hafnia", "design": {"dopant": "Sm", "codopant": "Sr", "share": 50}, "added_cations_1e14_per_cm2": {"Sm": 3.63, "Sr": 3.63}, "method": "Learned potentials made this structure. NEP89 quenched the two films, and PET-MAD relaxed them, and then, with every mass set to 25 u, melted the middle of the stack at 5000 K, held it at 3200 K for 4.5 ps, cooled it to 1400 K in 9 ps and then to 100 K, and relaxed it. r²SCAN in our DFT code at 500 eV (PAW, Γ point, dipole correction) then relaxed it for up to 12 steps, towards 0.12 eV/Å. Atoms tagged 0 stayed where the potentials put them, and those tagged 2 moved as one body. The undoped stacks' and crystalline oxides' values were calculated beforehand in our DFT code, with the same PAW files. A threshold shift is the vacuum step of a blank, which is the same stack with a layer of HfO₂, less this stack's. The learned potential is poor for open 4f shells, so it melted Y in place of Sm, and only the DFT relaxation tells the two apart. There Sm is trivalent, with its 4f electrons held in the core, so their levels are left out of the gap.", "check_against_measurements": "This method missed its check: for six elements, differences between mean shifts were 0.32 V off, where 0.25 was allowed and predicting no change gives 0.44. That supports a large change's direction, and not its size. The other quantities are unchecked. No measured shift was compared for Sm. Measured with Sr alone, in other stacks: the most negative of five caps of unknown dose (Kirsch et al., Applied Physics Letters, 2008), whose shifts were 0.25 to 0.6 V in size (Sivasubramani et al., VLSI Symposium 2007).", "limits": "There is no silicon channel, gate metal or fixed charge, and the layer was put at the interface by hand. The potentials have no explicit long-range electrostatics. PET-MAD's energies favour large dipoles more than r²SCAN's do, so it probably exaggerates differences between layers. The slab's free faces can set its gap. The melt's height is fixed by an assumed volume for each oxide, which the added thickness mostly repeats.", "note": "This is one small glass. Its step scatters from glass to glass by 0.6 to 1.2 V, depending on the layer, so only the mean of many is a prediction. A state's shares are as our DFT code divides it among the atoms, and another division would give other shares.", "caution": "Some of these results are doubtful; see the notes after them.", "zero_of_the_shifts": "The blank only adds HfO₂ to HfO₂, which should shift nothing, yet its vacuum step lies 0.26 ± 0.05 V from that of the stack with no layer, for an unknown cause. So the zero of these shifts is unsure by about that much, and those from the blank were mostly more negative than the measured ones.", "threshold_shift_of_all_cells_V": {"mean": -0.923, "standard_error": 0.067, "cells": 128, "mean_from_the_stack_with_no_layer": -0.659}, "r2SCAN": {"vacuum_step_hafnia_less_silica_eV": -0.652, "slab_gap_eV": 4.057, "highest_filled_state_shares": {"O": 0.94, "Si": 0.04, "Hf": 0.0, "Sm": 0.0, "Sr": 0.01}, "lowest_empty_state_shares": {"O": 0.64, "Si": 0.09, "Hf": 0.03, "Sm": 0.05, "Sr": 0.19}, "threshold_shift_V": -0.624, "largest_force_left_eV_per_angstrom": 0.128, "dopants": {"Sm": {"effective_coordination_number": 5.72, "oxygen_bond_angstrom": 2.327, "share_of_its_oxygens_on_Si": 0.45, "share_of_its_oxygens_on_Hf": 0.7}, "Sr": {"effective_coordination_number": 4.19, "oxygen_bond_angstrom": 2.477, "share_of_its_oxygens_on_Si": 0.76, "share_of_its_oxygens_on_Hf": 0.24}}, "Si_O_Si_bridges": 40, "oxygens_on_one_Si": 16, "O_O_bonds": 0}, "structure_from_the_learned_potentials": {"cell_angstrom": [10.5, 10.5, 29.0], "elements": "O O O O O O Si O Si Si Si O O O O O Si Si Si O O O O O O Si Si Si O O O Si O O O O Si O O O O Si O O O O Si Si O O Si Si O O Si O O O O O Si Si Si Si O O O Si O O O Si O O Hf O O Hf Hf Hf O O O Hf O O O O Hf O O O Hf O O Hf O O O O Hf O Hf O O Hf O O O O O O Hf Hf Hf O Hf Hf O O O Hf Hf O Hf O O O Hf O Hf O O O O O O O O Hf Hf O O Hf Sm Sr O O Sr Sr O O Sr Sm O O O O Sm O O Sm", "tags": "010001100100101110101101100111011110100001101111011100001100000110101010222211121121122122122121222111221222211122111111122211121211212121222211111111111111111111", "positions_angstrom": [[2.609, 7.785, 8.178], [2.2, 1.334, 14.007], [5.663, 5.964, 8.394], [4.306, 8.141, 6.229], [8.296, 1.01, 6.066], [5.892, 4.564, 14.499], [10.336, 2.704, 11.46], [8.242, 5.737, 7.389], [5.286, 4.387, 8.328], [4.952, 3.208, 14.417], [10.488, 8.053, 6.343], [6.395, 3.799, 7.319], [2.713, 6.274, 12.099], [2.153, 3.563, 5.609], [4.989, 3.653, 9.802], [1.149, 9.858, 9.303], [3.813, 2.555, 10.166], [8.825, 5.439, 5.903], [1.276, 8.236, 8.967], [3.838, 4.085, 7.666], [4.384, 1.104, 9.718], [6.538, 6.839, 15.722], [0.274, 1.742, 5.899], [8.999, 2.95, 12.278], [0.362, 6.009, 16.234], [6.728, 1.001, 6.396], [0.624, 3.317, 6.143], [5.289, 5.96, 15.137], [7.77, 6.835, 9.625], [9.1, 9.684, 10.266], [6.477, 1.127, 8.024], [5.666, 0.273, 9.147], [1.329, 7.767, 10.504], [6.545, 10.194, 10.371], [7.527, 8.2, 12.035], [6.797, 8.0, 7.413], [1.132, 3.908, 9.22], [1.538, 8.068, 5.825], [9.853, 0.628, 8.094], [2.889, 5.972, 6.154], [6.051, 10.086, 5.972], [3.212, 7.365, 13.218], [10.303, 3.57, 10.096], [4.785, 4.361, 5.249], [4.044, 5.548, 16.064], [2.356, 2.852, 9.511], [7.813, 9.598, 11.296], [10.211, 0.132, 9.586], [9.567, 6.902, 5.605], [1.6, 5.339, 9.822], [2.529, 2.583, 13.037], [1.349, 6.255, 11.196], [9.976, 4.324, 5.574], [4.895, 9.647, 8.294], [7.15, 6.618, 8.206], [6.222, 2.207, 5.412], [2.082, 7.595, 14.342], [3.435, 2.117, 11.71], [7.487, 4.775, 5.14], [0.604, 3.731, 7.698], [3.409, 4.463, 6.132], [5.507, 8.925, 6.975], [6.265, 3.812, 5.698], [8.85, 1.738, 16.752], [4.66, 6.858, 13.897], [0.049, 7.833, 7.995], [1.141, 3.092, 12.365], [2.859, 7.511, 6.594], [0.021, 6.05, 12.016], [9.984, 9.557, 5.994], [0.118, 1.167, 10.816], [9.77, 0.587, 6.487], [8.863, 3.598, 21.846], [1.87, 8.849, 21.853], [7.114, 10.262, 22.331], [3.614, 1.203, 23.86], [0.142, 5.488, 20.208], [3.556, 9.455, 18.561], [1.837, 1.601, 19.911], [5.365, 2.35, 23.434], [9.154, 0.699, 18.01], [1.744, 2.809, 17.041], [3.619, 8.894, 23.811], [0.025, 9.456, 18.169], [3.564, 0.134, 16.473], [1.867, 6.127, 22.043], [7.116, 6.453, 23.855], [10.411, 7.9, 19.494], [7.115, 5.012, 22.33], [1.866, 3.599, 21.849], [8.725, 3.172, 17.521], [5.368, 3.596, 21.847], [3.615, 10.262, 22.334], [7.084, 5.407, 20.297], [8.865, 8.847, 21.849], [7.168, 4.2, 18.603], [0.117, 6.453, 23.857], [5.364, 0.875, 22.046], [7.116, 1.204, 23.856], [6.267, 9.689, 15.951], [1.75, 1.014, 16.107], [1.906, 8.245, 18.091], [8.864, 2.35, 23.431], [3.617, 3.644, 23.805], [8.684, 5.571, 18.302], [1.868, 7.598, 23.435], [1.866, 0.876, 22.045], [0.115, 1.204, 23.858], [3.617, 6.451, 23.856], [5.505, 5.279, 18.287], [3.54, 3.659, 13.686], [4.876, 7.954, 17.885], [0.116, 10.264, 22.334], [3.616, 5.012, 22.329], [8.821, 6.756, 19.884], [7.105, 7.745, 19.237], [5.509, 1.502, 19.851], [5.469, 0.98, 16.608], [7.291, 2.724, 19.942], [3.616, 5.476, 20.272], [5.852, 2.039, 13.768], [5.366, 7.599, 23.431], [1.866, 2.35, 23.433], [0.115, 8.895, 23.809], [5.232, 6.725, 19.698], [3.6, 0.135, 20.252], [7.41, 1.538, 16.014], [8.865, 0.874, 22.043], [1.883, 6.724, 19.814], [5.364, 8.847, 21.846], [6.852, 8.232, 17.192], [7.183, 0.295, 20.288], [5.366, 6.124, 22.041], [0.007, 0.069, 20.208], [7.113, 8.895, 23.806], [8.873, 8.542, 17.167], [7.116, 3.646, 23.807], [5.366, 0.087, 18.4], [0.113, 3.646, 23.804], [0.115, 5.014, 22.331], [8.866, 7.599, 23.434], [8.866, 6.126, 22.043], [3.574, 7.941, 19.978], [8.948, 1.5, 19.963], [2.296, 6.835, 16.419], [10.058, 7.853, 15.01], [4.472, 2.674, 15.869], [9.888, 1.706, 15.514], [2.401, 10.268, 11.473], [8.249, 5.868, 11.544], [7.94, 0.1, 12.584], [5.74, 2.583, 18.041], [5.865, 9.1, 13.621], [8.051, 1.781, 13.838], [0.145, 2.638, 19.6], [3.544, 2.549, 19.535], [1.754, 0.36, 18.314], [3.698, 8.755, 12.555], [0.147, 4.466, 17.842], [2.114, 5.498, 18.23], [0.643, 9.804, 16.212], [3.74, 3.892, 17.758]]}, "structure_after_r2SCAN": {"cell_angstrom": [10.5, 10.5, 29.0], "elements": "O O O O O O Si O Si Si Si O O O O O Si Si Si O O O O O O Si Si Si O O O Si O O O O Si O O O O Si O O O O Si Si O O Si Si O O Si O O O O O Si Si Si Si O O O Si O O O Si O O Hf O O Hf Hf Hf O O O Hf O O O O Hf O O O Hf O O Hf O O O O Hf O Hf O O Hf O O O O O O Hf Hf Hf O Hf Hf O O O Hf Hf O Hf O O O Hf O Hf O O O O O O O O Hf Hf O O Hf Sm Sr O O Sr Sr O O Sr Sm O O O O Sm O O Sm", "tags": "010001100100101110101101100111011110100001101111011100001100000110101010222211121121122122122121222111221222211122111111122211121211212121222211111111111111111111", "positions_angstrom": [[2.609, 7.785, 8.178], [2.184, 1.315, 13.867], [5.663, 5.964, 8.394], [4.306, 8.141, 6.229], [8.296, 1.01, 6.066], [5.86, 4.606, 14.277], [10.313, 2.778, 11.373], [8.242, 5.737, 7.389], [5.286, 4.387, 8.328], [4.9, 3.259, 14.227], [10.488, 8.053, 6.343], [6.395, 3.799, 7.319], [2.841, 6.226, 11.884], [2.153, 3.563, 5.609], [4.982, 3.65, 9.795], [1.207, 9.888, 9.321], [3.832, 2.502, 10.132], [8.825, 5.439, 5.903], [1.286, 8.265, 8.962], [3.838, 4.085, 7.666], [4.511, 1.101, 9.754], [6.561, 6.884, 15.467], [0.274, 1.742, 5.899], [8.944, 3.13, 12.1], [0.357, 6.224, 15.822], [6.728, 1.001, 6.396], [0.624, 3.317, 6.143], [5.29, 6.026, 14.902], [7.773, 6.852, 9.62], [9.23, 9.596, 10.222], [6.477, 1.127, 8.024], [5.716, 0.226, 9.151], [1.286, 7.752, 10.483], [6.657, 10.074, 10.295], [7.738, 8.151, 12.061], [6.797, 8.0, 7.413], [1.205, 3.898, 9.174], [1.538, 8.068, 5.825], [9.853, 0.628, 8.094], [2.889, 5.972, 6.154], [6.051, 10.086, 5.972], [3.345, 7.447, 12.835], [10.35, 3.625, 10.019], [4.785, 4.361, 5.249], [4.01, 5.686, 15.798], [2.387, 2.801, 9.439], [7.934, 9.507, 11.215], [10.261, 0.142, 9.566], [9.567, 6.902, 5.605], [1.693, 5.338, 9.706], [2.489, 2.596, 12.926], [1.413, 6.213, 11.092], [9.976, 4.324, 5.574], [4.895, 9.647, 8.294], [7.15, 6.618, 8.206], [6.222, 2.207, 5.412], [2.128, 7.945, 13.794], [3.357, 2.056, 11.638], [7.487, 4.775, 5.14], [0.604, 3.731, 7.698], [3.409, 4.463, 6.132], [5.507, 8.925, 6.975], [6.265, 3.812, 5.698], [8.845, 1.756, 16.54], [4.697, 6.96, 13.674], [0.049, 7.833, 7.995], [1.083, 3.115, 12.327], [2.859, 7.511, 6.594], [0.116, 5.934, 11.931], [9.984, 9.557, 5.994], [0.051, 1.215, 10.789], [9.77, 0.587, 6.487], [8.865, 3.514, 21.548], [1.872, 8.765, 21.555], [7.116, 10.178, 22.034], [3.616, 1.119, 23.563], [0.127, 5.504, 19.92], [3.563, 9.503, 18.31], [1.826, 1.594, 19.69], [5.367, 2.266, 23.136], [9.164, 0.75, 17.794], [1.716, 2.889, 16.758], [3.621, 8.81, 23.514], [-0.001, 9.485, 17.911], [3.543, 0.123, 16.258], [1.869, 6.043, 21.746], [7.118, 6.369, 23.558], [10.378, 7.898, 19.193], [7.117, 4.928, 22.032], [1.868, 3.515, 21.551], [8.707, 3.235, 17.194], [5.37, 3.512, 21.55], [3.617, 10.178, 22.037], [7.098, 5.383, 20.014], [8.867, 8.762, 21.552], [7.179, 4.244, 18.291], [0.119, 6.369, 23.56], [5.366, 0.791, 21.748], [7.118, 1.12, 23.558], [6.206, 9.72, 15.722], [1.709, 1.049, 15.95], [1.876, 8.368, 17.918], [8.866, 2.266, 23.134], [3.619, 3.56, 23.508], [8.644, 5.666, 17.981], [1.87, 7.514, 23.138], [1.868, 0.792, 21.747], [0.117, 1.12, 23.561], [3.619, 6.367, 23.559], [5.592, 5.4, 17.946], [3.479, 3.71, 13.527], [4.859, 8.021, 17.632], [0.118, 10.179, 22.036], [3.618, 4.928, 22.032], [8.805, 6.751, 19.635], [7.094, 7.762, 18.995], [5.571, 1.594, 19.62], [5.428, 1.032, 16.395], [7.336, 2.757, 19.648], [3.652, 5.393, 19.917], [5.756, 2.065, 13.561], [5.368, 7.515, 23.134], [1.868, 2.265, 23.136], [0.117, 8.811, 23.512], [5.23, 6.75, 19.445], [3.503, 0.073, 19.997], [7.395, 1.515, 15.848], [8.867, 0.79, 21.746], [1.836, 6.813, 19.534], [5.366, 8.763, 21.549], [6.824, 8.264, 16.951], [7.184, 0.314, 20.019], [5.368, 6.04, 21.744], [0.026, 0.043, 19.936], [7.115, 8.811, 23.508], [8.828, 8.634, 16.896], [7.118, 3.562, 23.51], [5.345, 0.173, 18.182], [0.115, 3.562, 23.507], [0.117, 4.93, 22.033], [8.868, 7.515, 23.137], [8.868, 6.042, 21.746], [3.578, 7.912, 19.722], [8.966, 1.538, 19.751], [2.29, 7.164, 16.016], [9.85, 7.996, 14.686], [4.448, 2.727, 15.679], [9.905, 1.684, 15.323], [2.134, 10.142, 11.84], [8.332, 5.779, 11.491], [8.031, 0.083, 12.449], [5.749, 2.666, 17.813], [5.903, 9.172, 13.386], [8.004, 1.86, 13.644], [0.142, 2.632, 19.378], [3.561, 2.491, 19.315], [1.692, 0.453, 18.017], [3.922, 8.743, 12.072], [0.145, 4.596, 17.431], [2.079, 5.72, 17.897], [0.676, 9.733, 15.943], [3.705, 4.047, 17.621]]}, "notes_on_the_results": {"known_limit": "Where our DFT code holds a lanthanide's 4f shell in the core, it uses pslibrary's PAW files with an added f projector. That projector was set by agreement with VASP, so a repeat in VASP isn't wholly independent. "}, "run_times": ["melt and quench of 2 cells with the learned potential PET-MAD, 64 runs (162 atoms): 2,085 to 5,682 s each on 4 vCPUs (AMD EPYC, Intel Xeon).", "r²SCAN relaxation in our DFT code, 128 runs (162 atoms): 158 to 825 s each on 16 vCPUs (AMD EPYC, Intel Xeon).", "HSE06 single point in our DFT code, 4 runs (162 atoms): 717 to 1,024 s each on 16 vCPUs (Intel Xeon)."]}